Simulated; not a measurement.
{"formula": "K4CuV5O15Cl", "space_group": "P4", "property": "piezoelectric response", "method": {"name": "r²SCAN, from the Berry phases and stresses of strained cells, the Born charges and the vibrations at Γ, at 0 K, with those charges from Berry phases, and with the electronic permittivity in HSE06, in its magnetic order", "program": "dft", "known_error": "In our tests of r²SCAN on three crystals like wurtzite, d₃₃ was 2 to 20% from the measured one, and a soft crystal's coefficients, or those whose electrons' and atoms' parts largely cancel, can be much further off; none of those tests was on a magnet."}, "notes": ["Perturbation theory here doesn't take r²SCAN with spin, so the electronic permittivity, on which k² and g rest in part, is HSE06's. In our tests HSE06's electronic permittivity was 5% below the measured one in MnO, and 7 to 25% below PBEsol+U's in four oxides.", "The coefficients are the independent ones of one domain, in Voigt's notation, with x along a and y in the plane of a and b. e is for a held strain, and d for a free crystal. Both change sign in the inverted crystal.", "The remaining notes are on the crystal's structure and ground state.", "r²SCAN can choose the wrong magnetic order, or give one to a crystal that really has none."], "caution": "The crystal's structure or ground state is in some doubt; see the notes after the results.", "values": {"largest_longitudinal_e_C_per_m2": 0.38, "largest_longitudinal_d_pC_per_N": 12.8, "largest_shear_d_pC_per_N": 10.2, "size_of_hydrostatic_d_pC_per_N": 10.5, "largest_longitudinal_g_mV_m_per_N": 206, "largest_thickness_coupling_k2_percent": 7.1, "largest_shear_thickness_coupling_k2_percent": 3.7, "largest_clamped_film_e31f_C_per_m2": 0.18, "largest_harvesting_figure_GPa": 0.55, "e_C_per_m2": {"e14": -0.01, "e15": 0.13, "e31": 0.05, "e33": 0.38}, "d_pC_per_N": {"d14": -0.8, "d15": 9.2, "d31": -1.2, "d33": 12.8}, "elastic_constants_GPa": {"C11": 124, "C12": 58.8, "C13": 20.1, "C33": 33.4, "C44": 13.9, "C66": 37.2, "C16": -2.3}}, "structure": {"cell": {"a": 8.841, "c": 5.466}, "sites": [["K", "4d", 0.1533, 0.3149, 0], ["Cu", "1a", 0, 0, 0.4069], ["V", "1b", 0.5, 0.5, 0.4377], ["V", "4d", 0.138, 0.6303, 0.4703], ["O", "1b", 0.5, 0.5, 0.7268], ["O", "2c", 0, 0.5, 0.3507], ["O", "4d", 0.0929, 0.8028, 0.3686], ["O", "4d", 0.1396, 0.622, 0.7687], ["O", "4d", 0.3143, 0.5836, 0.3455], ["Cl", "1a", 0, 0, 0.8707]], "relaxed_in": "r²SCAN", "starting_structure": "a measured one from the Crystallography Open Database"}, "ground_state": {"method": "r²SCAN", "program": "dft", "energy_above_hull_meV_per_atom": 0, "magnetic_order": "ferromagnetic", "kind_of_order_is_decided_in_this_method": false}, "notes_on_the_results": {"notes": ["The longitudinal e is largest in size along c, at +0.38 C/m². Of that, −0.35 comes from the electrons with the atoms held, and +0.73 from the atoms' shifts, to which the vibration at 964 cm⁻¹ (79% O and 21% V, by kinetic energy) gives +0.41.", "A plate's most nearly longitudinal thickness vibration has a coupling k² of up to 7.1%, with the plate's normal along c. Along it, the static permittivity with the cell held is 6.5, and the stiffness against stretching is 33 GPa. A shear thickness vibration's k² is up to 3.7%, with the normal along (x, y, z) = (0.30, 0.44, 0.84). Its motion is along (x, y, z) = (−0.26, −0.43, 0.86), with an e of 0.23 C/m² in size and a stiffness at zero field of 19.3 GPa. The static permittivity along that normal is 7.9.", "In a film that its substrate holds in the plane, the transverse coefficient e₃₁,f, which is the charge on its faces for a stretch in the plane, is up to 0.18 C/m² in size, with the film's normal along c. With that normal, e₃₁,f is −0.18 C/m² for any stretch in the plane. Of the −0.18, +0.44 comes from the electrons with the atoms held, and −0.62 from the atoms' shifts. The harvesting figure e₃₁,f²/ε is up to 0.55 GPa, with the normal along c, where the film's relative permittivity is 7.0.", "In size, the largest longitudinal d is 12.8 pC/N, along c. The largest voltage coefficient g of a plate with electrodes on its faces, which is d over the free crystal's permittivity, both along its normal, is 206 mV m/N, along c. The largest shear coefficient of any cut is 10.2 pC/N in size, with the field along any direction 54° from c, and the shear in a plane that contains the field. The hydrostatic coefficient, which is the polarisation that an equal pressure on all sides gives, is 10.5 pC/N in size. For a field along the polar axis, in whichever sense gives the larger result, the least of the three principal strain coefficients is −1.2 pC/N.", "For comparison, the crystal was relaxed again and calculated wholly in PBEsol, with a U of 7 eV on Cu and 2.4 eV on V. Its volume there is 0.6% larger. Its gap on the k-mesh is then 1.70 eV. That gives a largest longitudinal e of 0.41 C/m² and d of 16.0 pC/N. That relaxation, and any run in PBEsol with phonons or Berry phases, count in this record's times, but not in its values.", "The remaining notes are on the crystal's structure and ground state.", "The magnetic order is undecided, since the lowest states are too close to rank with confidence.", "The gap depends on the order: in r²SCAN and on the same k-points, another state, with opposed spins and no net moment, has a gap that is 0.20 eV wider.", "Without a U, the gap in r²SCAN of a compound with moments on an open d shell can be several times too narrow."]}, "run_times": {"this_property": ["r²SCAN finite-difference Γ-point phonons with their ground state (26 atoms, 90 k-points, spin-polarised): 32 min on 16 vCPUs (Intel Xeon).", "r²SCAN single point with Berry-phase polarisation, 51 runs (26 atoms, spin-polarised): from 40 s to 4.3 min (both of those: 175 k-points) on 16 vCPUs, summing to 1.8 h.", "HSE06 single point (26 atoms, 24 k-points, spin-polarised): 91 s on 16 vCPUs (Intel Xeon).", "HSE06 DFPT permittivity and Born charges with their ground state (26 atoms, 24 k-points, further k-points of its own for the field's response, spin-polarised): 9.8 min on 32 vCPUs (AMD EPYC).", "PBEsol+U single point, 2 runs (26 atoms, 24 k-points, spin-polarised): 24 to 29 s each on 4 vCPUs (Intel Xeon).", "PBEsol+U single point (26 atoms, 90 k-points, spin-polarised): 32 s on 16 vCPUs (Intel Xeon).", "PBEsol+U search for the lowest filling of the orbitals (26 atoms, 8 k-points, spin-polarised, light settings): 2.1 min on 4 vCPUs (Intel Xeon).", "PBEsol+U relaxation (26 atoms, 24 k-points, spin-polarised, 7 steps): 42 s on 16 vCPUs (Intel Xeon).", "PBEsol+U single point with band energies, 2 runs (26 atoms, 90 k-points, spin-polarised): 22 s (bands at 27 k-points) and 38 s (bands at 15 k-points) on 16 vCPUs.", "PBEsol+U DFPT Γ-point phonons, permittivity and Born charges with their ground state (26 atoms, 45 k-points, further k-points of its own for the field's response, spin-polarised): 6.8 min on 16 vCPUs (Intel Xeon).", "PBEsol+U single point with Berry-phase polarisation, 5 runs (26 atoms, 96 k-points, spin-polarised): 35 s to 1.8 min each on 16 vCPUs, summing to 5.4 min.", "Together these used 47 vCPU-hours."]}}